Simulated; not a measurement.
{"subject": "A step of wet etching: the Ge–Ge bond of Ge(GeH₃)₂(OH)–GeH₃, attacked in water by H₂SO₅, as an oxidant, with 3 further water molecules", "context": "The cluster is a free molecule that stands for one site of germanium, with no lattice to hold it. The etchant is met in sulfuric acid with H₂O₂. Clusters and etchants are crossed systematically, so this needn't be a workable etch, and one step's rate isn't a film's etch rate.", "cluster_smiles": "[OH][Ge:1]([GeH3])([GeH3])[GeH3:2]", "etchant_smiles": "[OH:3][O:4]S(O)(=O)=O", "numbered_atoms": "1 is the centre, 2 leaves it, and 3 or an atom like it attacks, and parts from 4. Protons on N, O, S and halogens are free to move, so the names are of the starting forms.", "total_charge": 0, "method": {"search": "A learned potential (OrbMol-v2), with a correction for the solvent that we fitted to DFT, searched at random for the complexes, intermediates and saddles, with protons passing directly or by way of the other molecules. It kept only paths on which the named etchant breaks the named bond, though a water may bind the centre too, and which leave the cluster's other bonds whole. So an attack by another of the molecules, on another bond or on a capping group may be faster. Most of that search ran on a quicker network that we taught to copy the potential, which then refined the lowest. A further search sought only a 1,2-shift, in which the oxidant's O binds one end of the bond, and the other end moves on to it as the oxidant splits. All structures are closed shells, so no path by way of radicals, or of the solid's own electrons and holes, was searched.", "structures_and_vibrations": "B3LYP-D4 in PySCF, in a C-PCM continuum of water with SMD's radii (but at least 2 Å for metals), then converged the lowest candidates, followed each saddle downhill to both its ends by relaxations in short steps, and gave the vibrations, by differences of its forces. Its basis is def2-SVP on H to F, and def2-TZVP on heavier atoms without the main groups' f functions, with diffuse functions on N, chalcogens and halogens. Every structure, vibration and energy here is from DFT or beyond. ", "energies": "Final energies are single points by PySCF, in the def2-TZVPD basis with density fitting, in SMD's continuum of water at 25 °C, with SMD18's radii for Br and I and at least 2 Å for each metal. Elements past Kr have def2's scalar-relativistic core potentials, and there is no other relativity, no spin–orbit coupling and no counterpoise correction. The second continuum is C-PCM, with 1.2 times the van der Waals radii (1.32 Å for H, and at least 2.4 Å for metals) and no surface tensions. The values in a vacuum are on the same structures. There most ions with two or more negative charges don't bind their last electrons, which only the basis holds in. CCSD(T) is a composite estimate of its basis limit in a vacuum, with ωB97M-V's solvation energy added: Hartree–Fock in quadruple zeta, MP2's correlation extrapolated from triple and quadruple zeta (both by PySCF), and Psi4's DLPNO-CCSD(T) less its local MP2 in triple zeta, with its normal cut-offs, but for a tight one on pairs and looser ones on triples. The bases are jun-cc-pV(n+d)Z for H, B to F and Al to Cl, cc-pwCVnZ for the d block, and aug-cc-pwCVnZ less its highest diffuse shell for the heavier p block, with core potentials from Cu on. The d block's outer cores and the heavier p block's d shells are correlated, and other cores are frozen. On 14 small reactions of ours, the local approximation was 0.014 eV (0.6% of their mean size) from canonical CCSD(T) on average, and at most 0.04 eV (3%), and bound every complex a little too weakly.", "charges_and_bond_orders": "Charges, Wiberg's bond orders (both in intrinsic atomic orbitals) and frontier levels are ωB97M-V's in SMD. Atoms are numbered by their lines in that point's own structure, and angles are in degrees.", "free_energies": "A free energy adds to each method's energy the zero-point and thermal terms of a rigid rotor and harmonic oscillator, with Grimme's free-rotor entropy for soft modes, at 1 mol/L. Each state is the lowest arrangement that was found for it, with no symmetry number or entropy of conformers, so values are for one bond. Changes of conformer and of hydrogen bonds, the moves of protons away from an intermediate's centre or within the reactants' and products' complexes, and a metal's uptake of water are all taken to be fast.", "barriers_and_rates": "The barrier is the largest rise in free energy along the path, from the separate reactants, their complex, or any intermediate that is reached before that rise's top. B3LYP-D4, with estimated thermal terms, judges which minima off the path are so reached. But where such a minimum seemed deep enough to raise the barrier, and its way in lay within about 30 kJ/mol of that top, ωB97M-V at 25 °C settles it for all methods. Every method's barrier is along the path that is lowest by ωB97M-V, which needn't be its own lowest. Rates are Eyring's, with no tunnelling or recrossing. The continuum is that of pure water at 25 °C at every temperature, which is a rough stand-in for a hot or concentrated bath, and its own entropy is counted in the energy. Bringing molecules together costs a gas's entropy here, so a barrier from the separate reactants probably grows too fast with temperature, by roughly 15 kJ/mol in 100 K, and these rates give no reliable activation energy."}, "known_errors": "These calculations missed their check against measurements, in every method. On 31 measured rates of molecules in water, ωB97M-V's barriers are 13 kJ/mol (17%) off on average, which is over a hundredfold in rate. It orders 49 of 53 clearly different pairs of molecules' rates rightly, but its differences are about as far off as the measured ones are large. Against 19 etch rates of Si, Ge and their compounds, each taken as one site's barrier, it's 27 kJ/mol (30%) off, and orders only 16 of 21 clear pairs rightly, so it doesn't predict selectivities. Its 22 activation energies are 30 kJ/mol (51%) too low on average. No molecule tested an oxidation, fluoride's attack on Si, or any bond of Si or Ge but Si–O, and nothing tested HfO₂, ZrO₂, a low-k film or any III–V compound but AlN. For bonds of Ge, ωB97M-V rightly makes SiGe slower than Si in TMAH, but with a barrier 40 kJ/mol (46%) too high. That of Ge in H₂O₂ is 57 (83%) too high, which wrongly makes it slower than Si there, though it really etches far faster. In our oxidations by peroxides, ωB97M-V is on average 14 kJ/mol (about 12% of the barrier) above CCSD(T) at 100 highest saddles whose O–O is over 1.7 Å, by up to 49, but on average level with it at 292 shorter ones. So a barrier with a long O–O is probably too high, and its choice between two mechanisms with unlike O–O lengths is unreliable. The products' complex is the lowest oxidised form that was found, which may lie further steps beyond the last saddle. In our own tests, three new searches in place of the one, with an earlier and less thorough way of following them up, moved 102 barriers by 4 kJ/mol (6%) on average, 13 of them by over 10, and by at most 26. Converging and vibrating the structures again in a triple-zeta basis on every atom moved 21 smaller cases' barriers by 1.2 kJ/mol (1.4%) on average, and by at most 4. The forces leave out the grid's response. Adding it, on a finer grid, moved 34 structures' free energies by 0.3 kJ/mol on average (0.4% of a typical barrier), and by at most 3.", "separate_reactants": {"about": "The zero of every level is the cluster alone at 1 mol/L, and the etchant together with its waters at 1 mol/L, each in the continuum. That leaves out the coming together of HSO₅⁻ and H₃O⁺ from a dilute bath, whose free energy is +20 kJ/mol by ωB97M-V at 1 mol/L, from three waters round each.", "cluster": {"centre": "Ge2", "centre's_charge": 0.46, "centre's_neighbours": [{"atoms": "Ge2–Ge5", "group": "GeH₃, which leaves", "length_ang": 2.448, "bond_order": 0.95, "charge": 0.26}, {"atoms": "Ge2–O1", "group": "OH", "length_ang": 1.853, "bond_order": 0.73, "charge": -0.89, "hydrogen_bonds_accepted": 0, "angle_from_the_leaving_atom": 108}, {"atoms": "Ge2–Ge3", "group": "GeH₃", "length_ang": 2.44, "bond_order": 0.97, "charge": 0.28, "angle_from_the_leaving_atom": 113}, {"atoms": "Ge2–Ge4", "group": "GeH₃", "length_ang": 2.448, "bond_order": 0.95, "charge": 0.26, "angle_from_the_leaving_atom": 112}], "highest_filled_eV": -8.948, "lowest_empty_eV": 0.971}, "etchant_with_its_waters": {"molecules": "HSO₅⁻ + H₃O⁺ + 2 H₂O", "highest_filled_eV": -10.793}}, "mechanism": "oxidation in one step", "lowest_path_found": [{"point": "the reactants' complex", "molecules": "HSO₅⁻ + Ge₄H₁₁O⁺ + 3 H₂O", "free_energy_at_25_C_kJ_per_mol": {"ωB97M-V": 3.1, "PBE0-D3(BJ)": 1.1, "r²SCAN-D4": 7.2, "LC-ωPBE-D3(BJ)": 1.8, "ωB97M-V in C-PCM": 8.5}, "energy_without_thermal_terms_by_ωB97M-V_kJ_per_mol": -58.7, "centre": "Ge2", "centre's_charge": 0.4, "centre's_neighbours": [{"atoms": "Ge2–Ge5", "group": "GeH₃, which leaves", "length_ang": 2.45, "bond_order": 0.96, "charge": 0.29}, {"atoms": "Ge2–O1", "group": "OH₂", "length_ang": 1.947, "bond_order": 0.57, "charge": -0.67, "hydrogen_bonds_accepted": 0, "angle_from_the_leaving_atom": 105}, {"atoms": "Ge2–Ge3", "group": "GeH₃", "length_ang": 2.443, "bond_order": 0.97, "charge": 0.31, "angle_from_the_leaving_atom": 114}, {"atoms": "Ge2–Ge4", "group": "GeH₃", "length_ang": 2.445, "bond_order": 0.97, "charge": 0.31, "angle_from_the_leaving_atom": 116}]}, {"point": "saddle 1", "what": "Between the two ends of its descents, Ge2–O6 forms, Ge5–O6 forms, Ge2–Ge5 breaks, O6–O7 breaks and H26 moves from O1 to O9.", "unstable_mode_per_cm": "520i", "that_mode_mostly_changes": ["O6–O7", "Ge2–O6", "Ge5–O6"], "free_energy_at_25_C_kJ_per_mol": {"ωB97M-V": 107.7, "PBE0-D3(BJ)": 84.5, "r²SCAN-D4": 53.7, "LC-ωPBE-D3(BJ)": 129.1, "ωB97M-V in C-PCM": 117.9}, "energy_without_thermal_terms_by_ωB97M-V_kJ_per_mol": 53.6, "centre": "Ge2", "centre's_charge": 0.47, "centre's_neighbours": [{"atoms": "Ge2–Ge5", "group": "GeH₃(O), which leaves", "length_ang": 2.574, "bond_order": 0.73, "charge": 0.38}, {"atoms": "Ge2–O1", "group": "OH₂", "length_ang": 1.921, "bond_order": 0.58, "charge": -0.68, "hydrogen_bonds_accepted": 0, "angle_from_the_leaving_atom": 109}, {"atoms": "Ge2–Ge3", "group": "GeH₃", "length_ang": 2.444, "bond_order": 0.96, "charge": 0.32, "angle_from_the_leaving_atom": 130}, {"atoms": "Ge2–Ge4", "group": "GeH₃", "length_ang": 2.478, "bond_order": 0.9, "charge": 0.29, "angle_from_the_leaving_atom": 97}, {"atoms": "Ge2–O6", "group": "OH(Ge)(O)", "length_ang": 2.368, "bond_order": 0.23, "charge": -0.41, "hydrogen_bonds_accepted": 0, "angle_from_the_leaving_atom": 61}], "other_changing_bonds": [{"atoms": "Ge5–O6", "length_ang": 2.511, "bond_order": 0.17}, {"atoms": "O6–O7", "length_ang": 1.735, "bond_order": 0.67}]}, {"point": "the products' complex", "molecules": "Ge₄H₁₀O₂ + HSO₄⁻ + H₃O⁺ + 2 H₂O", "free_energy_at_25_C_kJ_per_mol": {"ωB97M-V": -378.0, "PBE0-D3(BJ)": -369.4, "r²SCAN-D4": -368.8, "LC-ωPBE-D3(BJ)": -384.2, "ωB97M-V in C-PCM": -373.0}, "energy_without_thermal_terms_by_ωB97M-V_kJ_per_mol": -436.2, "centre": "Ge2", "centre's_charge": 0.91, "centre's_neighbours": [{"atoms": "Ge2–Ge5", "group": "GeH₃(O), which leaves", "length_ang": 3.295, "bond_order": 0, "charge": 0.82}, {"atoms": "Ge2–O1", "group": "OH", "length_ang": 1.823, "bond_order": 0.74, "charge": -0.81, "hydrogen_bonds_accepted": 1}, {"atoms": "Ge2–Ge3", "group": "GeH₃", "length_ang": 2.449, "bond_order": 0.93, "charge": 0.27}, {"atoms": "Ge2–Ge4", "group": "GeH₃", "length_ang": 2.442, "bond_order": 0.94, "charge": 0.28}, {"atoms": "Ge2–O6", "group": "O(Ge)", "length_ang": 1.842, "bond_order": 0.68, "charge": -0.88, "hydrogen_bonds_accepted": 1}], "imaginary_modes_counted_as_real_per_cm": ["5i"]}], "barrier": {"at_25_C_kJ_per_mol": {"ωB97M-V": 107.7, "PBE0-D3(BJ)": 84.5, "r²SCAN-D4": 53.7, "LC-ωPBE-D3(BJ)": 129.1, "ωB97M-V in C-PCM": 117.9}, "range_over_the_methods_kJ_per_mol": 75.4, "that_range_as_percent_of_ωB97M-V's_barrier": 70, "by_ωB97M-V_it_runs": "from the separate reactants to saddle 1", "its_parts_by_ωB97M-V_kJ_per_mol": {"energy_in_a_vacuum": 33.9, "the_continuum": 19.7, "zero_point_energy": -0.8, "thermal_enthalpy": 2.4, "minus_T_times_entropy": 52.5}, "the_same_rise_by_the_structures'_B3LYP-D4_kJ_per_mol": 69.7}, "rates": [{"celsius": 25, "barrier_by_ωB97M-V_kJ_per_mol": 107.7, "log10_of_the_rate_per_second_with_1_mol_per_L_of_etchant_with_its_parts_together": {"ωB97M-V": -6.1, "PBE0-D3(BJ)": -2.0, "r²SCAN-D4": 3.4, "LC-ωPBE-D3(BJ)": -9.8, "ωB97M-V in C-PCM": -7.9}}, {"celsius": 80, "barrier_by_ωB97M-V_kJ_per_mol": 117.9, "log10_of_the_rate_per_second_with_1_mol_per_L_of_etchant_with_its_parts_together": {"ωB97M-V": -4.6, "PBE0-D3(BJ)": -1.1, "r²SCAN-D4": 3.4, "LC-ωPBE-D3(BJ)": -7.7, "ωB97M-V in C-PCM": -6.1}}, {"celsius": 130, "barrier_by_ωB97M-V_kJ_per_mol": 127.2, "log10_of_the_rate_per_second_with_1_mol_per_L_of_etchant_with_its_parts_together": {"ωB97M-V": -3.6, "PBE0-D3(BJ)": -0.6, "r²SCAN-D4": 3.4, "LC-ωPBE-D3(BJ)": -6.3, "ωB97M-V in C-PCM": -4.9}}], "other_minima": [{"point": "intermediate 1", "what": "an adduct", "molecules": "Ge₄H₁₂SO₆ + 3 H₂O", "free_energy_at_25_C_kJ_per_mol": {"ωB97M-V": 12.8, "PBE0-D3(BJ)": 20.2, "r²SCAN-D4": 21.1, "LC-ωPBE-D3(BJ)": 15.3, "ωB97M-V in C-PCM": 23.3}, "energy_without_thermal_terms_by_ωB97M-V_kJ_per_mol": -40.3, "centre": "Ge2", "centre's_charge": 0.36, "centre's_neighbours": [{"atoms": "Ge2–Ge5", "group": "GeH₃, which leaves", "length_ang": 2.448, "bond_order": 0.97, "charge": 0.3}, {"atoms": "Ge2–O1", "group": "OH₂", "length_ang": 2.095, "bond_order": 0.41, "charge": -0.68, "hydrogen_bonds_accepted": 0, "angle_from_the_leaving_atom": 93}, {"atoms": "Ge2–Ge3", "group": "GeH₃", "length_ang": 2.444, "bond_order": 0.97, "charge": 0.32, "angle_from_the_leaving_atom": 120}, {"atoms": "Ge2–Ge4", "group": "GeH₃", "length_ang": 2.45, "bond_order": 0.97, "charge": 0.31, "angle_from_the_leaving_atom": 119}, {"atoms": "Ge2–O6", "group": "OH(O)", "length_ang": 2.477, "bond_order": 0.17, "charge": -0.39, "hydrogen_bonds_accepted": 0, "angle_from_the_leaving_atom": 84}]}, {"point": "intermediate 2", "what": "an adduct", "molecules": "Ge₄H₁₃O₂⁺ + HSO₅⁻ + 2 H₂O", "free_energy_at_25_C_kJ_per_mol": {"ωB97M-V": 9.4, "PBE0-D3(BJ)": 19.3, "r²SCAN-D4": 22.8, "LC-ωPBE-D3(BJ)": 12.0, "ωB97M-V in C-PCM": 7.6}, "energy_without_thermal_terms_by_ωB97M-V_kJ_per_mol": -47.1, "centre": "Ge2", "centre's_charge": 0.38, "centre's_neighbours": [{"atoms": "Ge2–Ge5", "group": "GeH₃, which leaves", "length_ang": 2.442, "bond_order": 0.97, "charge": 0.32}, {"atoms": "Ge2–O1", "group": "OH₂", "length_ang": 2.223, "bond_order": 0.32, "charge": -0.71, "hydrogen_bonds_accepted": 0, "angle_from_the_leaving_atom": 90}, {"atoms": "Ge2–Ge3", "group": "GeH₃", "length_ang": 2.444, "bond_order": 0.97, "charge": 0.31, "angle_from_the_leaving_atom": 117}, {"atoms": "Ge2–Ge4", "group": "GeH₃", "length_ang": 2.443, "bond_order": 0.97, "charge": 0.31, "angle_from_the_leaving_atom": 126}, {"atoms": "Ge2–O13", "group": "OH₂", "length_ang": 2.245, "bond_order": 0.3, "charge": -0.71, "hydrogen_bonds_accepted": 0, "angle_from_the_leaving_atom": 90}]}], "net_reaction": {"about": "That bond's reaction with the neutral reagent, between separate molecules in the continuum with no explicit water, each at 1 mol/L but for water, which is pure. The path's own products may differ from these, as by taking up water. Against eight measured equilibria, ωB97M-V's net reactions are 28 kJ/mol (109%) too favourable for the four in which HF replaces a borate's OH, and 6 (47%) off on average for the rest.", "smiles": "O=S(=O)(O)OO + [OH][Ge]([GeH3])([GeH3])[GeH3] >> O=S(=O)(O)O + [OH][Ge]([GeH3])([GeH3])[O][GeH3]", "free_energy_at_25_C_kJ_per_mol": {"ωB97M-V": -386.1, "PBE0-D3(BJ)": -368.3, "r²SCAN-D4": -371.7, "LC-ωPBE-D3(BJ)": -387.2, "CCSD(T)": -388.6, "ωB97M-V in C-PCM": -379.7}, "energy_without_thermal_terms_by_ωB97M-V_kJ_per_mol": -389.5}, "other_saddles_or_held_points": {"about": "These are the structures' own B3LYP-D4 energies, with no thermal terms, above the reactants' complex. None is on the paths above.", "list": [{"between": ["intermediate 1", "a side reaction's product"], "is_a_saddle": true, "energy_kJ_per_mol": 29.9, "changing_bonds_ang": ["O–Ge 2.38", "Ge–O 2.10", "O–H 1.23", "O–H 1.19"]}, {"between": ["the reactants' complex", "intermediate 1"], "is_a_saddle": true, "energy_kJ_per_mol": 31.9, "changing_bonds_ang": ["Ge–O 3.17"]}, {"between": ["the reactants' complex", "intermediate 2"], "is_a_saddle": false, "energy_kJ_per_mol": 39.5, "changing_bonds_ang": ["Ge–O 3.46"]}, {"between": ["the reactants' complex", "an adduct"], "is_a_saddle": false, "energy_kJ_per_mol": 56.9, "changing_bonds_ang": ["Ge–O 3.86"]}, {"between": ["the products' complex", "a side reaction's product"], "is_a_saddle": true, "energy_kJ_per_mol": 86.6, "changing_bonds_ang": ["O–Ge 2.40", "Ge–Ge 2.58", "Ge–O 3.09", "Ge–O 2.49", "O–O 1.77", "O–H 1.48", "O–H 1.41", "O–H 1.07", "O–H 1.04"]}, {"between": ["the reactants' complex", "a side reaction's product"], "is_a_saddle": true, "energy_kJ_per_mol": 89.8, "changing_bonds_ang": ["O–Ge 2.22", "Ge–Ge 2.59", "Ge–O 2.05", "Ge–O 3.04", "Ge–O 2.58", "O–O 1.75"]}, {"between": ["the products' complex", "intermediate 2"], "is_a_saddle": true, "energy_kJ_per_mol": 99.2, "changing_bonds_ang": ["Ge–Ge 2.58", "Ge–O 2.46", "Ge–O 2.34", "Ge–O 2.40", "O–O 1.76"]}, {"between": ["the reactants' complex", "the products' complex"], "is_a_saddle": true, "energy_kJ_per_mol": 108.1, "changing_bonds_ang": ["Ge–Ge 2.54", "Ge–O 2.04", "Ge–O 2.59", "O–O 1.67", "O–H 1.43", "O–H 1.07", "O–H 1.05", "O–H 1.48"]}]}, "starts_in_the_search": 13187, "doubts": ["Some of these results are doubtful; see the notes after them."], "series": ["Ge–GeH₃, with OH or GeH₃ on the centre, in which what changes is the number of GeH₃ groups on the centre", "Ge(OH)–GeH₃, with SiH₃ or GeH₃ on the centre, in which what changes is the number of GeH₃ groups on the centre", "M(OH) with three M′H₃ groups, one of which leaves, in which what changes is the elements M and M′", "Ge(GeH₃)₂(OH)–GeH₃ with each etchant"], "structures_ang": {"the separate cluster": ["O 1.808 0.984 -0.810", "Ge 0.306 0.133 -0.140", "Ge 0.783 -2.222 -0.567", "Ge 0.159 0.662 2.246", "Ge -1.631 0.958 -1.389", "H 1.740 1.945 -0.694", "H 2.061 -2.662 0.175", "H -0.398 -3.080 -0.070", "H 0.976 -2.472 -2.077", "H 1.419 0.174 2.992", "H 0.029 2.186 2.452", "H -1.077 -0.023 2.864", "H -1.779 2.484 -1.209", "H -2.918 0.277 -0.878", "H -1.479 0.656 -2.895"], "the reactants' complex": ["O 0.561 1.083 -1.069", "Ge -1.102 1.804 -0.359", "Ge -1.922 2.965 -2.346", "Ge -0.286 3.216 1.463", "Ge -2.433 -0.150 0.285", "O 0.547 -1.732 2.696", "O 0.810 -0.593 1.858", "S 2.439 -0.333 1.726", "O 2.932 -0.036 3.051", "O 2.395 0.812 0.820", "O 3.003 -1.540 1.139", "O 1.728 -2.853 -0.928", "O -0.271 -3.433 0.861", "O 0.343 -1.057 -2.406", "H 0.467 0.207 -1.618", "H -2.083 1.954 -3.497", "H -3.287 3.597 -2.021", "H -0.925 4.064 -2.759", "H -1.402 4.218 1.811", "H 0.966 3.978 0.993", "H 0.046 2.363 2.698", "H -3.919 0.223 0.117", "H -2.106 -1.335 -0.644", "H -2.169 -0.547 1.746", "H 1.272 0.943 -0.381", "H 2.296 -2.395 -0.267", "H 2.289 -3.517 -1.356", "H -0.583 -1.342 -2.343", "H -1.095 -3.086 0.483", "H 0.401 -3.327 0.145", "H 0.228 -2.407 2.012", "H 0.859 -1.747 -1.912"], "saddle 1": ["O 1.238 0.271 -1.087", "Ge 0.246 -1.237 -0.427", "Ge -1.063 -2.006 -2.343", "Ge 2.191 -2.694 0.057", "Ge -0.459 -0.798 2.010", "O -1.341 0.463 0.025", "O -2.191 1.826 -0.630", "S -1.125 2.980 -0.793", "O -0.047 2.457 -1.648", "O -1.901 4.029 -1.436", "O -0.641 3.335 0.540", "O 3.104 0.991 0.454", "O 1.769 2.885 1.809", "O -3.615 -0.871 -0.039", "H 2.025 0.557 -0.467", "H -0.087 -2.525 -3.414", "H -1.899 -0.841 -2.897", "H -1.978 -3.148 -1.870", "H 3.036 -2.847 -1.222", "H 3.040 -2.076 1.184", "H 1.646 -4.062 0.504", "H -1.936 -0.746 2.414", "H 0.333 0.436 2.456", "H 0.169 -2.086 2.596", "H -2.201 -0.076 0.001", "H 0.701 1.102 -1.295", "H 2.653 1.680 1.018", "H 3.298 0.249 1.049", "H 0.918 3.015 1.330", "H 1.511 2.547 2.680", "H -3.869 -1.079 -0.953", "H -3.524 -1.734 0.394"], "the products' complex": ["O -0.754 -1.106 -0.329", "Ge 0.264 -0.274 -1.591", "Ge -1.128 0.165 -3.558", "Ge 2.347 -1.547 -1.672", "Ge 1.196 2.886 -1.545", "O 0.610 1.334 -0.761", "O -0.661 -1.646 3.252", "S 0.583 -2.174 2.680", "O 1.150 -3.279 3.428", "O 1.560 -1.094 2.430", "O 0.221 -2.791 1.276", "O 0.767 1.281 1.735", "O -2.915 0.331 0.370", "O -1.597 0.871 2.729", "H -1.596 -0.624 -0.101", "H -2.338 1.019 -3.140", "H -1.605 -1.185 -4.122", "H -0.301 0.909 -4.620", "H 3.082 -1.385 -0.331", "H 2.031 -3.030 -1.929", "H 3.217 -0.996 -2.815", "H 2.488 2.549 -2.304", "H 0.076 3.357 -2.483", "H 1.423 3.823 -0.354", "H -0.194 -2.084 0.639", "H 1.127 0.367 1.990", "H -0.174 1.291 2.111", "H -1.348 -0.037 3.031", "H -2.597 0.587 1.266", "H -3.726 -0.177 0.522", "H 0.698 1.305 0.686", "H -1.909 1.351 3.512"], "intermediate 1": ["O -0.480 2.121 -2.691", "Ge -0.422 0.642 -1.208", "Ge -1.495 -1.054 -2.601", "Ge 2.014 0.643 -0.941", "Ge -1.773 1.981 0.333", "O -0.517 -1.054 0.594", "O 0.443 -2.092 0.331", "S -0.193 -3.585 0.738", "O 0.931 -4.407 0.342", "O -0.436 -3.523 2.175", "O -1.400 -3.742 -0.044", "O 0.401 0.019 2.736", "O 0.542 4.288 -1.652", "O 1.305 -2.241 3.922", "H -0.078 2.987 -2.353", "H -0.550 -2.251 -2.792", "H -1.804 -0.420 -3.971", "H -2.803 -1.518 -1.939", "H 2.388 0.515 0.546", "H 2.640 -0.523 -1.729", "H 2.558 1.976 -1.490", "H -2.573 1.054 1.263", "H -2.736 2.851 -0.495", "H -0.855 2.889 1.173", "H -0.006 1.887 -3.507", "H 0.785 -0.735 3.257", "H 1.156 0.573 2.485", "H 0.722 -2.811 3.374", "H -0.016 4.546 -0.899", "H 1.381 4.008 -1.251", "H -0.152 -0.628 1.457", "H 1.025 -2.395 4.837"], "intermediate 2": ["O 2.656 -0.438 0.373", "Ge 0.598 -1.042 0.958", "Ge 1.558 -2.940 2.163", "Ge -0.074 -1.437 -1.357", "Ge 0.326 1.042 2.203", "O -0.459 1.759 -3.752", "O -1.623 1.661 -2.917", "S -1.385 2.513 -1.496", "O -2.652 2.213 -0.851", "O -0.228 1.898 -0.870", "O -1.197 3.894 -1.880", "O -3.345 -0.006 0.725", "O -1.467 -1.687 1.559", "O 2.502 1.748 -1.117", "H 3.114 -1.131 -0.131", "H 2.610 -3.628 1.270", "H 0.458 -3.956 2.526", "H 2.245 -2.454 3.454", "H 0.808 -0.628 -2.326", "H -1.554 -1.079 -1.563", "H 0.122 -2.938 -1.657", "H 1.351 2.097 1.756", "H 0.573 0.710 3.692", "H -1.104 1.582 2.053", "H 0.021 0.934 -3.536", "H 1.529 1.890 -1.136", "H -3.993 -0.475 0.177", "H -3.040 0.743 0.168", "H -2.172 -1.043 1.249", "H -1.577 -1.764 2.520", "H 2.751 1.587 -2.040", "H 2.647 0.375 -0.220"]}, "notes_on_the_results": {"doubts": ["The structures' own method gives a barrier 38 kJ/mol lower, so ωB97M-V's own saddle may lie elsewhere."]}, "run_times": ["search by a learned potential (OrbMol-v2) plus a model of solvation, 3 runs (32 atoms): 285 to 807 s each on 32 vCPUs (AMD EPYC).", "convergence of saddles, with the descents to their ends, by B3LYP-D4 in C-PCM water, in PySCF, 23 runs (32 atoms): 185 to 7,032 s each on 16 vCPUs (AMD EPYC, Intel Xeon).", "relaxation of the lowest candidates by B3LYP-D4 in C-PCM water, in PySCF, 7 runs (32 atoms): 272 to 1,985 s each on 16 vCPUs (AMD EPYC, Intel Xeon).", "vibrations by B3LYP-D4 in C-PCM water, in PySCF, 5 runs (32 atoms): 1,643 to 5,627 s each on 32 vCPUs (AMD EPYC, Intel Xeon).", "def2-TZVPD single points in PySCF, in four functionals in SMD water, and in ωB97M-V also in C-PCM and a vacuum, 10 runs (32 atoms): 1,656 to 2,829 s each on 8 vCPUs (AMD EPYC, Intel Xeon).", "search by a learned potential (OrbMol-v2) plus a model of solvation, 6 runs (15 to 32 atoms): 31 to 963 s each on 16 vCPUs (AMD EPYC, Intel Xeon).", "relaxation of the lowest candidates by B3LYP-D4 in C-PCM water, in PySCF, 4 runs (15 to 17 atoms): 80 to 1,300 s each on 8 vCPUs (AMD EPYC).", "vibrations by B3LYP-D4 in C-PCM water, in PySCF, 4 runs (15 to 17 atoms): 233 to 342 s each on 16 vCPUs (AMD EPYC).", "def2-TZVPD single points in PySCF, in four functionals in SMD water, and in ωB97M-V also in C-PCM and a vacuum, 6 runs (7 to 17 atoms): 83 to 403 s each on 4 vCPUs (AMD EPYC).", "search by a learned potential (OrbMol-v2) plus a model of solvation, 2 runs (7 to 8 atoms): 141 to 193 s each on 4 vCPUs (AMD EPYC).", "relaxation of the lowest candidates by B3LYP-D4 in C-PCM water, in PySCF, 2 runs (7 to 8 atoms): 51 to 68 s each on 4 vCPUs (AMD EPYC).", "vibrations by B3LYP-D4 in C-PCM water, in PySCF, 2 runs (7 to 8 atoms): 86 to 151 s each on 4 vCPUs (AMD EPYC)."]}